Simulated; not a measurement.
{"formula": "Mn2CoNi2PtAl2", "space_group": "P-4m2", "property": "magnetic moments under pressure", "method": {"name": "r²SCAN, from cells of slightly less and more volume with the shape and atoms relaxed, at 0 K", "program": "dft", "known_error": "In our tests of r²SCAN on three strongly magnetic metals, the net moment's fall with pressure was within 12% of the measured one in two of them, but three times too small in YFe₂, and in 29 crystals whose d ln m/d ln V was 1 or more, another meta-GGA found no magnetic order in half, and typically differed by a factor of two in the rest."}, "notes": ["The values leave out spin–orbit coupling.", "The remaining notes are on the crystal's structure and ground state.", "r²SCAN puts the magnetic metals Cr, Fe and Co too low in energy beside many of their compounds, so one that has been made can seem unstable, most of all where that element is among its competing phases.", "r²SCAN can give a metal moments that are too large, or that the real one lacks, and can choose the wrong order."], "structure": {"cell": {"a": 4.088, "c": 6.059}, "sites": [["Mn", "2g", 0, 0.5, 0.2332], ["Co", "1a", 0, 0, 0], ["Ni", "1b", 0.5, 0.5, 0], ["Ni", "1d", 0, 0, 0.5], ["Pt", "1c", 0.5, 0.5, 0.5], ["Al", "2g", 0, 0.5, 0.7611]], "relaxed_in": "r²SCAN", "starting_structure": "a calculated one from the Open Quantum Materials Database"}, "values": {"log_moment_slope_with_log_volume": 0.48, "hydrostatic_bulk_modulus_GPa": 174}, "ground_state": {"method": "r²SCAN", "program": "dft", "energy_above_hull_meV_per_atom": 6, "magnetic_order": "ferromagnetic"}, "notes_on_the_results": {"notes": ["With 2% less and more volume (steps of 0.02 in ln V), and the shape and atoms relaxed, in the same magnetic order, the pressure changes by +3.64 and −3.31 GPa, which is a bulk modulus of 174 GPa. Each 1% of volume changes a by 0.41% and c by 0.19%.", "The integral of the spin density's size, which is 1.43 μB per atom, changes by −0.95% when squeezed and by +0.97% when stretched, so d ln m/d ln V is 0.48. The net moment changes by −0.076 and +0.080 μB per formula unit."]}, "run_times": {"this_property": ["r²SCAN relaxation in a fixed cell, 7 runs (8 atoms, 864 k-points, spin-polarised): from 15 s (1 step) to 29 s (3 steps) on 16 vCPUs (AMD EPYC), summing to 2.4 min."]}}